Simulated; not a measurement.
{"material": "Ni in Au", "family": "solutes and stacking faults in silver and gold", "design": {"metal": "Au", "solute": "Ni"}, "subject": "A solute's effect on the intrinsic stacking fault of an fcc metal", "method": "The DFT code: r²SCAN with PAW at 420 eV and Gaussian smearing of 0.2 eV, extrapolated to none. Periodic stacks of six close-packed layers of four atoms, with and without an intrinsic fault, have their atoms relaxed in a fixed cell, on a mesh of 15×15×5 k-points, or 17×17×6 in Cu. A solute's volume comes from the stress in a cube of 108 atoms, which the learned potential PET-OMat relaxes first. It has 6×6×6 k-points, or 3×3×3 where a solute off centre leaves too little symmetry, which moved three solutes' volumes by 0.3 to 0.8 Å³. Solutes from Ti to Co, Nb to Ru and Ta to Os are given a starting spin. If PET-OMat finds that a rattle lowers any stack with the solute, all four start from its rattled minima. Those stacks, and the ones with spin in Ag or Au, have 11×11×4 k-points, or 13×13×5 in Cu.", "check_against_measurements": {"summary": "Six pure metals' faults were compared with the medians of electron microscopy's values (among them Cockayne 1971, Stobbs 1971, Jenkins 1972, Carter 1977, Mills 1989 and Balk 2001), and the ratio between two of them was about 30% off. Five solutes' slopes were 1.6 mJ/m² off for each at.%, against 2.7 for predicting no change: Sn in Ag (Ruff 1967), and in Cu, where ours were all steeper, Al (Carter 1977 and others), Mn (Phil. Mag. A 56, 161, 1987), Zn (Howie 1961) and Ge (J. Phys. Soc. Japan 18 Suppl. II, 118, 1963), the last two being single alloys of 8 to 10 at.% that we set against other studies' pure Cu. A sixth, Mg in Al (Kritzinger 1967), whose measured change is within its own error, was missed by 36. Those slopes took the pure metal as the zero. After tests in thicker stacks the third layer replaced it, and the same five are then 0.95 mJ/m² off, which is no fresh test. Differences between solutes were tested only within Cu, while nothing checks a solute in Au or the added volume.", "properties": {"slope of the stacking-fault energy": {"bar": "missed, with an error of 1.6 mJ/m² on five solutes in Cu and Ag, which is just at the bar and beats the 2.7 of predicting no change, though counting an imprecise measurement in Al would make both about 15, and the slope's zero has since been changed", "least_change_taken_as_resolved": "2.4 mJ/m² per at.%"}}}, "limits": "All is at 0 K. The solute takes the place of a metal atom and lies at random, so it doesn't gather at the fault, and whether it would dissolve or precipitate isn't tested. Each solute has six images of itself two bond lengths away in its layer, with their spins parallel. The third layer is the slope's zero, which leaves out whatever the solute does from afar, as by swelling the lattice. For six solutes in Cu, five of them picked since their third layer lay far from the pure metal's value, stacks of twelve layers gave slopes within 1.0 mJ/m² of these with their own farthest layer as the zero, and within 2.6 with the pure metal as the zero. All four slopes that were checked in Cu were 0.4 to 1.2 mJ/m² too negative, so the sign of a slope smaller than that is unsure. A solute with spin starts from one state in each cell, and no lower one is sought. In the DFT code, another start lowered the unrelaxed stack with the solute beside the fault by 0.04 to 0.06 eV for Ti in Ag, by 0.02 for V in Au, and by under 0.01 for six other pairs. There 0.01 eV is 0.4 mJ/m² in the slope, so the sign of Ti's in Ag is unsure.", "values": [{"property": "volume that one dissolved atom adds", "value": -6.48, "unit": "Å³"}, {"property": "stacking-fault energy of the pure metal", "value": 32.428, "unit": "mJ/m²"}, {"property": "slope of the stacking-fault energy", "value": 4.564, "unit": "mJ/m² per at.%"}], "report": "Au is fcc here, with a = 4.124 Å and a bulk modulus of 153 GPa.\nIn the grain, Ni (in place of one Au, 12 neighbours at 2.85 Å and the next at 4.13) changes the volume by -6.48 Å³, or -37% of one Au atom's. The learned potential PET-OMat relaxed that cell, and r²SCAN's forces on it were too small to ask for a further step.\nAt 0 K, the intrinsic stacking fault of pure Au costs 32.4 mJ/m². With Ni as a quarter of the first, second or third layer from the fault, it costs 72.9, 42.0 or 28.9. In so thin a stack the solute's images can shift all three alike, so the third is taken as the zero. A random solution has the first two's differences from it on both sides of the fault, so each at.% changes the fault's energy by +4.56 mJ/m².", "cells": [{"cell": "clean grain", "dft_version": "0.2.0", "k_mesh": [6, 6, 6], "energy_eV": -1421658.4147126144, "stress_GPa": [[-0.0061, 0.0, 0.0], [0.0, -0.0061, 0.0], [0.0, 0.0, -0.0061]], "total_site_moment_bohr_magnetons": 0.0, "start_made_by": "the ideal lattice", "start_angstrom": {"symbols": ["Au", "Au", "Au", "Au", "Au", "Au", "Au", "Au", "Au", "Au", "Au", "Au", "Au", "Au", "Au", "Au", "Au", "Au", "Au", "Au", "Au", "Au", "Au", "Au", "Au", "Au", "Au", "Au", "Au", "Au", "Au", "Au", "Au", "Au", "Au", "Au", "Au", "Au", "Au", "Au", "Au", "Au", "Au", "Au", "Au", "Au", "Au", "Au", "Au", "Au", "Au", "Au", "Au", "Au", "Au", "Au", "Au", "Au", "Au", "Au", "Au", "Au", "Au", "Au", "Au", "Au", "Au", "Au", "Au", "Au", "Au", "Au", "Au", "Au", "Au", "Au", "Au", "Au", "Au", "Au", "Au", "Au", "Au", "Au", "Au", "Au", "Au", "Au", "Au", "Au", "Au", "Au", "Au", "Au", "Au", "Au", "Au", "Au", "Au", "Au", "Au", "Au", "Au", "Au", "Au", "Au", "Au", "Au"], "cell": [[12.3729, 0.0, 0.0], [0.0, 12.3729, 0.0], [0.0, 0.0, 12.3729]], "positions": [[0.0, 0.0, 0.0], [0.0, 2.06215, 2.06215], [2.06215, 0.0, 2.06215], [2.06215, 2.06215, 0.0], [0.0, 0.0, 4.1243], [0.0, 2.06215, 6.18645], [2.06215, 0.0, 6.18645], [2.06215, 2.06215, 4.1243], [0.0, 0.0, 8.2486], [0.0, 2.06215, 10.31075], [2.06215, 0.0, 10.31075], [2.06215, 2.06215, 8.2486], [0.0, 4.1243, 0.0], [0.0, 6.18645, 2.06215], [2.06215, 4.1243, 2.06215], [2.06215, 6.18645, 0.0], [0.0, 4.1243, 4.1243], [0.0, 6.18645, 6.18645], [2.06215, 4.1243, 6.18645], [2.06215, 6.18645, 4.1243], [0.0, 4.1243, 8.2486], [0.0, 6.18645, 10.31075], [2.06215, 4.1243, 10.31075], [2.06215, 6.18645, 8.2486], [0.0, 8.2486, 0.0], [0.0, 10.31075, 2.06215], [2.06215, 8.2486, 2.06215], [2.06215, 10.31075, 0.0], [0.0, 8.2486, 4.1243], [0.0, 10.31075, 6.18645], [2.06215, 8.2486, 6.18645], [2.06215, 10.31075, 4.1243], [0.0, 8.2486, 8.2486], [0.0, 10.31075, 10.31075], [2.06215, 8.2486, 10.31075], [2.06215, 10.31075, 8.2486], [4.1243, 0.0, 0.0], [4.1243, 2.06215, 2.06215], [6.18645, 0.0, 2.06215], [6.18645, 2.06215, 0.0], [4.1243, 0.0, 4.1243], [4.1243, 2.06215, 6.18645], [6.18645, 0.0, 6.18645], [6.18645, 2.06215, 4.1243], [4.1243, 0.0, 8.2486], [4.1243, 2.06215, 10.31075], [6.18645, 0.0, 10.31075], [6.18645, 2.06215, 8.2486], [4.1243, 4.1243, 0.0], [4.1243, 6.18645, 2.06215], [6.18645, 4.1243, 2.06215], [6.18645, 6.18645, 0.0], [4.1243, 4.1243, 4.1243], [4.1243, 6.18645, 6.18645], [6.18645, 4.1243, 6.18645], [6.18645, 6.18645, 4.1243], [4.1243, 4.1243, 8.2486], [4.1243, 6.18645, 10.31075], [6.18645, 4.1243, 10.31075], [6.18645, 6.18645, 8.2486], [4.1243, 8.2486, 0.0], [4.1243, 10.31075, 2.06215], [6.18645, 8.2486, 2.06215], [6.18645, 10.31075, 0.0], [4.1243, 8.2486, 4.1243], [4.1243, 10.31075, 6.18645], [6.18645, 8.2486, 6.18645], [6.18645, 10.31075, 4.1243], [4.1243, 8.2486, 8.2486], [4.1243, 10.31075, 10.31075], [6.18645, 8.2486, 10.31075], [6.18645, 10.31075, 8.2486], [8.2486, 0.0, 0.0], [8.2486, 2.06215, 2.06215], [10.31075, 0.0, 2.06215], [10.31075, 2.06215, 0.0], [8.2486, 0.0, 4.1243], [8.2486, 2.06215, 6.18645], [10.31075, 0.0, 6.18645], [10.31075, 2.06215, 4.1243], [8.2486, 0.0, 8.2486], [8.2486, 2.06215, 10.31075], [10.31075, 0.0, 10.31075], [10.31075, 2.06215, 8.2486], [8.2486, 4.1243, 0.0], [8.2486, 6.18645, 2.06215], [10.31075, 4.1243, 2.06215], [10.31075, 6.18645, 0.0], [8.2486, 4.1243, 4.1243], [8.2486, 6.18645, 6.18645], [10.31075, 4.1243, 6.18645], [10.31075, 6.18645, 4.1243], [8.2486, 4.1243, 8.2486], [8.2486, 6.18645, 10.31075], [10.31075, 4.1243, 10.31075], [10.31075, 6.18645, 8.2486], [8.2486, 8.2486, 0.0], [8.2486, 10.31075, 2.06215], [10.31075, 8.2486, 2.06215], [10.31075, 10.31075, 0.0], [8.2486, 8.2486, 4.1243], [8.2486, 10.31075, 6.18645], [10.31075, 8.2486, 6.18645], [10.31075, 10.31075, 4.1243], [8.2486, 8.2486, 8.2486], [8.2486, 10.31075, 10.31075], [10.31075, 8.2486, 10.31075], [10.31075, 10.31075, 8.2486]]}, "relaxed_by_dft_angstrom": {"symbols": ["Au", "Au", "Au", "Au", "Au", "Au", "Au", "Au", "Au", "Au", "Au", "Au", "Au", "Au", "Au", "Au", "Au", "Au", "Au", "Au", "Au", "Au", "Au", "Au", "Au", "Au", "Au", "Au", "Au", "Au", "Au", "Au", "Au", "Au", "Au", "Au", "Au", "Au", "Au", "Au", "Au", "Au", "Au", "Au", "Au", "Au", "Au", "Au", "Au", "Au", "Au", "Au", "Au", "Au", "Au", "Au", "Au", "Au", "Au", "Au", "Au", "Au", "Au", "Au", "Au", "Au", "Au", "Au", "Au", "Au", "Au", "Au", "Au", "Au", "Au", "Au", "Au", "Au", "Au", "Au", "Au", "Au", "Au", "Au", "Au", "Au", "Au", "Au", "Au", "Au", "Au", "Au", "Au", "Au", "Au", "Au", "Au", "Au", "Au", "Au", "Au", "Au", "Au", "Au", "Au", "Au", "Au", "Au"], "cell": [[12.3729, 0.0, 0.0], [0.0, 12.3729, 0.0], [0.0, 0.0, 12.3729]], "positions": [[0.0, 0.0, 0.0], [0.0, 2.06215, 2.06215], [2.06215, 0.0, 2.06215], [2.06215, 2.06215, 0.0], [0.0, 0.0, 4.1243], [0.0, 2.06215, 6.18645], [2.06215, 0.0, 6.18645], [2.06215, 2.06215, 4.1243], [0.0, 0.0, 8.2486], [0.0, 2.06215, 10.31075], [2.06215, 0.0, 10.31075], [2.06215, 2.06215, 8.2486], [0.0, 4.1243, 0.0], [0.0, 6.18645, 2.06215], [2.06215, 4.1243, 2.06215], [2.06215, 6.18645, 0.0], [0.0, 4.1243, 4.1243], [0.0, 6.18645, 6.18645], [2.06215, 4.1243, 6.18645], [2.06215, 6.18645, 4.1243], [0.0, 4.1243, 8.2486], [0.0, 6.18645, 10.31075], [2.06215, 4.1243, 10.31075], [2.06215, 6.18645, 8.2486], [0.0, 8.2486, 0.0], [0.0, 10.31075, 2.06215], [2.06215, 8.2486, 2.06215], [2.06215, 10.31075, 0.0], [0.0, 8.2486, 4.1243], [0.0, 10.31075, 6.18645], [2.06215, 8.2486, 6.18645], [2.06215, 10.31075, 4.1243], [0.0, 8.2486, 8.2486], [0.0, 10.31075, 10.31075], [2.06215, 8.2486, 10.31075], [2.06215, 10.31075, 8.2486], [4.1243, 0.0, 0.0], [4.1243, 2.06215, 2.06215], [6.18645, 0.0, 2.06215], [6.18645, 2.06215, 0.0], [4.1243, 0.0, 4.1243], [4.1243, 2.06215, 6.18645], [6.18645, 0.0, 6.18645], [6.18645, 2.06215, 4.1243], [4.1243, 0.0, 8.2486], [4.1243, 2.06215, 10.31075], [6.18645, 0.0, 10.31075], [6.18645, 2.06215, 8.2486], [4.1243, 4.1243, 0.0], [4.1243, 6.18645, 2.06215], [6.18645, 4.1243, 2.06215], [6.18645, 6.18645, 0.0], [4.1243, 4.1243, 4.1243], [4.1243, 6.18645, 6.18645], [6.18645, 4.1243, 6.18645], [6.18645, 6.18645, 4.1243], [4.1243, 4.1243, 8.2486], [4.1243, 6.18645, 10.31075], [6.18645, 4.1243, 10.31075], [6.18645, 6.18645, 8.2486], [4.1243, 8.2486, 0.0], [4.1243, 10.31075, 2.06215], [6.18645, 8.2486, 2.06215], [6.18645, 10.31075, 0.0], [4.1243, 8.2486, 4.1243], [4.1243, 10.31075, 6.18645], [6.18645, 8.2486, 6.18645], [6.18645, 10.31075, 4.1243], [4.1243, 8.2486, 8.2486], [4.1243, 10.31075, 10.31075], [6.18645, 8.2486, 10.31075], [6.18645, 10.31075, 8.2486], [8.2486, 0.0, 0.0], [8.2486, 2.06215, 2.06215], [10.31075, 0.0, 2.06215], [10.31075, 2.06215, 0.0], [8.2486, 0.0, 4.1243], [8.2486, 2.06215, 6.18645], [10.31075, 0.0, 6.18645], [10.31075, 2.06215, 4.1243], [8.2486, 0.0, 8.2486], [8.2486, 2.06215, 10.31075], [10.31075, 0.0, 10.31075], [10.31075, 2.06215, 8.2486], [8.2486, 4.1243, 0.0], [8.2486, 6.18645, 2.06215], [10.31075, 4.1243, 2.06215], [10.31075, 6.18645, 0.0], [8.2486, 4.1243, 4.1243], [8.2486, 6.18645, 6.18645], [10.31075, 4.1243, 6.18645], [10.31075, 6.18645, 4.1243], [8.2486, 4.1243, 8.2486], [8.2486, 6.18645, 10.31075], [10.31075, 4.1243, 10.31075], [10.31075, 6.18645, 8.2486], [8.2486, 8.2486, 0.0], [8.2486, 10.31075, 2.06215], [10.31075, 8.2486, 2.06215], [10.31075, 10.31075, 0.0], [8.2486, 8.2486, 4.1243], [8.2486, 10.31075, 6.18645], [10.31075, 8.2486, 6.18645], [10.31075, 10.31075, 4.1243], [8.2486, 8.2486, 8.2486], [8.2486, 10.31075, 10.31075], [10.31075, 8.2486, 10.31075], [10.31075, 10.31075, 8.2486]]}}, {"cell": "grain with one Ni", "site": "in place of one Au, 12 neighbours at 2.85 Å and the next at 4.13", "energy_from_the_grain_eV": 0.0, "k_mesh": [6, 6, 6], "energy_eV": -1414339.724133444, "stress_GPa": [[0.5166, 0.0, -0.0], [0.0, 0.5166, -0.0], [-0.0, -0.0, 0.5166]], "total_site_moment_bohr_magnetons": 0.0, "start_made_by": "relaxation in the learned potential PET-OMat", "start_angstrom": {"symbols": ["Ni", "Au", "Au", "Au", "Au", "Au", "Au", "Au", "Au", "Au", "Au", "Au", "Au", "Au", "Au", "Au", "Au", "Au", "Au", "Au", "Au", "Au", "Au", "Au", "Au", "Au", "Au", "Au", "Au", "Au", "Au", "Au", "Au", "Au", "Au", "Au", "Au", "Au", "Au", "Au", "Au", "Au", "Au", "Au", "Au", "Au", "Au", "Au", "Au", "Au", "Au", "Au", "Au", "Au", "Au", "Au", "Au", "Au", "Au", "Au", "Au", "Au", "Au", "Au", "Au", "Au", "Au", "Au", "Au", "Au", "Au", "Au", "Au", "Au", "Au", "Au", "Au", "Au", "Au", "Au", "Au", "Au", "Au", "Au", "Au", "Au", "Au", "Au", "Au", "Au", "Au", "Au", "Au", "Au", "Au", "Au", "Au", "Au", "Au", "Au", "Au", "Au", "Au", "Au", "Au", "Au", "Au", "Au"], "cell": [[12.3729, 0.0, 0.0], [0.0, 12.3729, 0.0], [0.0, 0.0, 12.3729]], "positions": [[0.001141, 0.002503, 0.005775], [0.001141, 2.018458, 2.02173], [2.017097, 0.002503, 2.02173], [2.017097, 2.018458, 0.005775], [0.001141, 0.002503, 4.137244], [0.001141, 2.067725, 6.192225], [2.066364, 0.002503, 6.192225], [2.055933, 2.057295, 4.118008], [0.001141, 0.002503, 8.247206], [0.001141, 2.018458, 10.36272], [2.017097, 0.002503, 10.36272], [2.055933, 2.057295, 8.266442], [0.001141, 4.133972, 0.005775], [0.001141, 6.188953, 2.070997], [2.055933, 4.114736, 2.060567], [2.066364, 6.188953, 0.005775], [0.001141, 4.113867, 4.117139], [0.001141, 6.188953, 6.192225], [2.060373, 4.124305, 6.192225], [2.060373, 6.188953, 4.127577], [0.001141, 4.113867, 8.267311], [0.001141, 6.188953, 10.313453], [2.055933, 4.114736, 10.323883], [2.060373, 6.188953, 8.256873], [0.001141, 8.243934, 0.005775], [0.001141, 10.359448, 2.02173], [2.055933, 8.26317, 2.060567], [2.017097, 10.359448, 0.005775], [0.001141, 8.264039, 4.117139], [0.001141, 10.310181, 6.192225], [2.060373, 8.253601, 6.192225], [2.055933, 10.320611, 4.118008], [0.001141, 8.264039, 8.267311], [0.001141, 10.359448, 10.36272], [2.055933, 8.26317, 10.323883], [2.055933, 10.320611, 8.266442], [4.13261, 0.002503, 0.005775], [4.113375, 2.057295, 2.060567], [6.187591, 0.002503, 2.070997], [6.187591, 2.067725, 0.005775], [4.112505, 0.002503, 4.117139], [4.122943, 2.061735, 6.192225], [6.187591, 0.002503, 6.192225], [6.187591, 2.061735, 4.127577], [4.112505, 0.002503, 8.267311], [4.113375, 2.057295, 10.323883], [6.187591, 0.002503, 10.313453], [6.187591, 2.061735, 8.256873], [4.112505, 4.113867, 0.005775], [4.122943, 6.188953, 2.065007], [6.187591, 4.124305, 2.065007], [6.187591, 6.188953, 0.005775], [4.121413, 4.122775, 4.126047], [4.123574, 6.188953, 6.192225], [6.187591, 4.124936, 6.192225], [6.187591, 6.188953, 4.128208], [4.121413, 4.122775, 8.258403], [4.122943, 6.188953, 10.319443], [6.187591, 4.124305, 10.319443], [6.187591, 6.188953, 8.256242], [4.112505, 8.264039, 0.005775], [4.113375, 10.320611, 2.060567], [6.187591, 8.253601, 2.065007], [6.187591, 10.310181, 0.005775], [4.121413, 8.255131, 4.126047], [4.122943, 10.316172, 6.192225], [6.187591, 8.25297, 6.192225], [6.187591, 10.316172, 4.127577], [4.121413, 8.255131, 8.258403], [4.113375, 10.320611, 10.323883], [6.187591, 8.253601, 10.319443], [6.187591, 10.316172, 8.256873], [8.242573, 0.002503, 0.005775], [8.261808, 2.057295, 2.060567], [10.358086, 0.002503, 2.02173], [10.358086, 2.018458, 0.005775], [8.262678, 0.002503, 4.117139], [8.25224, 2.061735, 6.192225], [10.308819, 0.002503, 6.192225], [10.319249, 2.057295, 4.118008], [8.262678, 0.002503, 8.267311], [8.261808, 2.057295, 10.323883], [10.358086, 0.002503, 10.36272], [10.319249, 2.057295, 8.266442], [8.262678, 4.113867, 0.005775], [8.25224, 6.188953, 2.065007], [10.319249, 4.114736, 2.060567], [10.308819, 6.188953, 0.005775], [8.25377, 4.122775, 4.126047], [8.251609, 6.188953, 6.192225], [10.31481, 4.124305, 6.192225], [10.31481, 6.188953, 4.127577], [8.25377, 4.122775, 8.258403], [8.25224, 6.188953, 10.319443], [10.319249, 4.114736, 10.323883], [10.31481, 6.188953, 8.256873], [8.262678, 8.264039, 0.005775], [8.261808, 10.320611, 2.060567], [10.319249, 8.26317, 2.060567], [10.358086, 10.359448, 0.005775], [8.25377, 8.255131, 4.126047], [8.25224, 10.316172, 6.192225], [10.31481, 8.253601, 6.192225], [10.319249, 10.320611, 4.118008], [8.25377, 8.255131, 8.258403], [8.261808, 10.320611, 10.323883], [10.319249, 8.26317, 10.323883], [10.319249, 10.320611, 8.266442]]}, "relaxed_by_dft_angstrom": {"symbols": ["Ni", "Au", "Au", "Au", "Au", "Au", "Au", "Au", "Au", "Au", "Au", "Au", "Au", "Au", "Au", "Au", "Au", "Au", "Au", "Au", "Au", "Au", "Au", "Au", "Au", "Au", "Au", "Au", "Au", "Au", "Au", "Au", "Au", "Au", "Au", "Au", "Au", "Au", "Au", "Au", "Au", "Au", "Au", "Au", "Au", "Au", "Au", "Au", "Au", "Au", "Au", "Au", "Au", "Au", "Au", "Au", "Au", "Au", "Au", "Au", "Au", "Au", "Au", "Au", "Au", "Au", "Au", "Au", "Au", "Au", "Au", "Au", "Au", "Au", "Au", "Au", "Au", "Au", "Au", "Au", "Au", "Au", "Au", "Au", "Au", "Au", "Au", "Au", "Au", "Au", "Au", "Au", "Au", "Au", "Au", "Au", "Au", "Au", "Au", "Au", "Au", "Au", "Au", "Au", "Au", "Au", "Au", "Au"], "cell": [[12.3729, 0.0, 0.0], [0.0, 12.3729, 0.0], [0.0, 0.0, 12.3729]], "positions": [[0.001141, 0.002503, 0.005775], [0.001141, 2.018458, 2.02173], [2.017096, 0.002503, 2.02173], [2.017096, 2.018458, 0.005775], [0.001141, 0.002503, 4.137244], [0.001141, 2.067725, 6.192225], [2.066363, 0.002503, 6.192225], [2.055933, 2.057295, 4.118008], [0.001141, 0.002503, 8.247206], [0.001141, 2.018458, 10.36272], [2.017096, 0.002503, 10.36272], [2.055933, 2.057295, 8.266442], [0.001141, 4.133972, 0.005775], [0.001141, 6.188953, 2.070997], [2.055933, 4.114736, 2.060567], [2.066363, 6.188953, 0.005775], [0.001141, 4.113867, 4.117139], [0.001141, 6.188953, 6.192225], [2.060373, 4.124305, 6.192225], [2.060373, 6.188953, 4.127577], [0.001141, 4.113867, 8.267311], [0.001141, 6.188953, 10.313453], [2.055933, 4.114736, 10.323883], [2.060373, 6.188953, 8.256873], [0.001141, 8.243934, 0.005775], [0.001141, 10.359448, 2.02173], [2.055933, 8.26317, 2.060567], [2.017096, 10.359448, 0.005775], [0.001141, 8.264039, 4.117139], [0.001141, 10.310181, 6.192225], [2.060373, 8.253601, 6.192225], [2.055933, 10.320611, 4.118008], [0.001141, 8.264039, 8.267311], [0.001141, 10.359448, 10.36272], [2.055933, 8.26317, 10.323883], [2.055933, 10.320611, 8.266442], [4.13261, 0.002503, 0.005775], [4.113374, 2.057295, 2.060567], [6.187591, 0.002503, 2.070997], [6.187591, 2.067725, 0.005775], [4.112505, 0.002503, 4.117139], [4.122943, 2.061735, 6.192225], [6.187591, 0.002503, 6.192225], [6.187591, 2.061735, 4.127577], [4.112505, 0.002503, 8.267311], [4.113374, 2.057295, 10.323883], [6.187591, 0.002503, 10.313453], [6.187591, 2.061735, 8.256873], [4.112505, 4.113867, 0.005775], [4.122943, 6.188953, 2.065007], [6.187591, 4.124305, 2.065007], [6.187591, 6.188953, 0.005775], [4.121413, 4.122775, 4.126047], [4.123574, 6.188953, 6.192225], [6.187591, 4.124936, 6.192225], [6.187591, 6.188953, 4.128208], [4.121413, 4.122775, 8.258403], [4.122943, 6.188953, 10.319443], [6.187591, 4.124305, 10.319443], [6.187591, 6.188953, 8.256242], [4.112505, 8.264039, 0.005775], [4.113374, 10.320611, 2.060567], [6.187591, 8.253601, 2.065007], [6.187591, 10.310181, 0.005775], [4.121413, 8.255131, 4.126047], [4.122943, 10.316171, 6.192225], [6.187591, 8.25297, 6.192225], [6.187591, 10.316171, 4.127577], [4.121413, 8.255131, 8.258403], [4.113374, 10.320611, 10.323883], [6.187591, 8.253601, 10.319443], [6.187591, 10.316171, 8.256873], [8.242572, 0.002503, 0.005775], [8.261808, 2.057295, 2.060567], [10.358086, 0.002503, 2.02173], [10.358086, 2.018458, 0.005775], [8.262677, 0.002503, 4.117139], [8.252239, 2.061735, 6.192225], [10.308819, 0.002503, 6.192225], [10.319249, 2.057295, 4.118008], [8.262677, 0.002503, 8.267311], [8.261808, 2.057295, 10.323883], [10.358086, 0.002503, 10.36272], [10.319249, 2.057295, 8.266442], [8.262677, 4.113867, 0.005775], [8.252239, 6.188953, 2.065007], [10.319249, 4.114736, 2.060567], [10.308819, 6.188953, 0.005775], [8.253769, 4.122775, 4.126047], [8.251608, 6.188953, 6.192225], [10.31481, 4.124305, 6.192225], [10.31481, 6.188953, 4.127577], [8.253769, 4.122775, 8.258403], [8.252239, 6.188953, 10.319443], [10.319249, 4.114736, 10.323883], [10.31481, 6.188953, 8.256873], [8.262677, 8.264039, 0.005775], [8.261808, 10.320611, 2.060567], [10.319249, 8.26317, 2.060567], [10.358086, 10.359448, 0.005775], [8.253769, 8.255131, 4.126047], [8.252239, 10.316171, 6.192225], [10.31481, 8.253601, 6.192225], [10.319249, 10.320611, 4.118008], [8.253769, 8.255131, 8.258403], [8.261808, 10.320611, 10.323883], [10.319249, 8.26317, 10.323883], [10.319249, 10.320611, 8.266442]]}}, {"cell": "close-packed stack, pure, with no fault", "dft_version": "0.2.0", "k_mesh": [15, 15, 5], "energy_eV": -315924.10330173257, "stress_GPa": [[-0.015, 0.0, -0.0], [0.0, -0.015, -0.0], [-0.0, -0.0, -0.097]], "total_site_moment_bohr_magnetons": 0.0, "start_made_by": "the ideal lattice", "start_angstrom": {"symbols": ["Au", "Au", "Au", "Au", "Au", "Au", "Au", "Au", "Au", "Au", "Au", "Au", "Au", "Au", "Au", "Au", "Au", "Au", "Au", "Au", "Au", "Au", "Au", "Au"], "cell": [[5.832217, -0.0, -0.0], [2.916108, 5.050848, -0.0], [0.0, -0.0, 14.285955]], "positions": [[0.0, 0.0, 0.0], [1.458054, 2.525424, -0.0], [2.916108, -0.0, -0.0], [4.374163, 2.525424, -0.0], [1.458054, 0.841808, 2.380993], [2.916108, 3.367232, 2.380993], [4.374163, 0.841808, 2.380993], [5.832217, 3.367232, 2.380993], [2.916108, 1.683616, 4.761985], [4.374163, 4.20904, 4.761985], [5.832217, 1.683616, 4.761985], [7.290271, 4.20904, 4.761985], [4.374163, 2.525424, 7.142978], [2.916108, -0.0, 7.142978], [1.458054, 2.525424, 7.142978], [-0.0, -0.0, 7.142978], [5.832217, 3.367232, 9.52397], [4.374163, 0.841808, 9.52397], [2.916108, 3.367232, 9.52397], [1.458054, 0.841808, 9.52397], [7.290271, 4.20904, 11.904963], [5.832217, 1.683616, 11.904963], [4.374163, 4.20904, 11.904963], [2.916108, 1.683616, 11.904963]]}, "relaxed_by_dft_angstrom": {"symbols": ["Au", "Au", "Au", "Au", "Au", "Au", "Au", "Au", "Au", "Au", "Au", "Au", "Au", "Au", "Au", "Au", "Au", "Au", "Au", "Au", "Au", "Au", "Au", "Au"], "cell": [[5.832217, 0.0, 0.0], [2.916108, 5.050848, 0.0], [0.0, 0.0, 14.285955]], "positions": [[0.0, 0.0, 0.0], [1.458054, 2.525424, 0.0], [2.916109, 0.0, 0.0], [4.374163, 2.525424, 0.0], [1.458054, 0.841808, 2.380993], [2.916108, 3.367232, 2.380993], [4.374163, 0.841808, 2.380993], [5.832217, 3.367232, 2.380993], [2.916108, 1.683616, 4.761985], [4.374162, 4.20904, 4.761985], [5.832217, 1.683616, 4.761985], [7.290271, 4.20904, 4.761985], [4.374163, 2.525424, 7.142978], [2.916109, 0.0, 7.142978], [1.458054, 2.525424, 7.142978], [0.0, 0.0, 7.142978], [5.832217, 3.367232, 9.52397], [4.374163, 0.841808, 9.52397], [2.916108, 3.367232, 9.52397], [1.458054, 0.841808, 9.52397], [7.290271, 4.20904, 11.904963], [5.832217, 1.683616, 11.904963], [4.374162, 4.20904, 11.904963], [2.916108, 1.683616, 11.904963]]}}, {"cell": "close-packed stack, pure, with a fault", "dft_version": "0.2.0", "k_mesh": [15, 15, 5], "energy_eV": -315924.04367956345, "stress_GPa": [[0.1428, 0.0055, 0.0061], [0.0055, 0.1492, -0.0035], [0.0061, -0.0035, -0.6227]], "total_site_moment_bohr_magnetons": 0.0, "start_made_by": "the ideal lattice", "start_angstrom": {"symbols": ["Au", "Au", "Au", "Au", "Au", "Au", "Au", "Au", "Au", "Au", "Au", "Au", "Au", "Au", "Au", "Au", "Au", "Au", "Au", "Au", "Au", "Au", "Au", "Au"], "cell": [[5.832217, -0.0, -0.0], [2.916108, 5.050848, -0.0], [-1.458054, 0.841808, 14.285955]], "positions": [[0.0, 0.0, 0.0], [1.458054, 2.525424, -0.0], [2.916108, -0.0, -0.0], [4.374163, 2.525424, -0.0], [1.458054, 0.841808, 2.380993], [2.916108, 3.367232, 2.380993], [4.374163, 0.841808, 2.380993], [5.832217, 3.367232, 2.380993], [2.916108, 1.683616, 4.761985], [4.374163, 4.20904, 4.761985], [5.832217, 1.683616, 4.761985], [7.290271, 4.20904, 4.761985], [4.374163, 2.525424, 7.142978], [5.832217, 5.050848, 7.142978], [1.458054, 2.525424, 7.142978], [2.916108, 5.050848, 7.142978], [5.832217, 3.367232, 9.52397], [4.374163, 0.841808, 9.52397], [2.916108, 3.367232, 9.52397], [1.458054, 0.841808, 9.52397], [1.458054, 4.20904, 11.904963], [0.0, 1.683616, 11.904963], [4.374163, 4.20904, 11.904963], [2.916108, 1.683616, 11.904963]]}, "relaxed_by_dft_angstrom": {"symbols": ["Au", "Au", "Au", "Au", "Au", "Au", "Au", "Au", "Au", "Au", "Au", "Au", "Au", "Au", "Au", "Au", "Au", "Au", "Au", "Au", "Au", "Au", "Au", "Au"], "cell": [[5.832217, 0.0, 0.0], [2.916108, 5.050848, 0.0], [-1.458054, 0.841808, 14.285955]], "positions": [[-7.6e-05, 4.4e-05, 0.008715], [1.457978, 2.525468, 0.008715], [2.916033, 4.4e-05, 0.008715], [4.374087, 2.525468, 0.008715], [1.45807, 0.841799, 2.394103], [2.916124, 3.367223, 2.394103], [4.374178, 0.841799, 2.394103], [5.832232, 3.367223, 2.394103], [2.916099, 1.683621, 4.766628], [4.374153, 4.209045, 4.766628], [5.832208, 1.683621, 4.766628], [7.290262, 4.209045, 4.766628], [4.374172, 2.525419, 7.138335], [5.832226, 5.050843, 7.138335], [1.458063, 2.525419, 7.138335], [2.916117, 5.050843, 7.138335], [5.832201, 3.367241, 9.51086], [4.374147, 0.841817, 9.51086], [2.916093, 3.367241, 9.51086], [1.458039, 0.841817, 9.51086], [1.45813, 4.208996, 11.896248], [7.6e-05, 1.683572, 11.896248], [4.374238, 4.208996, 11.896248], [2.916184, 1.683572, 11.896248]]}}, {"cell": "close-packed stack, one Ni, with no fault", "k_mesh": [15, 15, 5], "energy_eV": -308605.36891408317, "stress_GPa": [[-0.1229, -0.0, -0.0], [-0.0, -0.1229, -0.0], [-0.0, -0.0, 0.1435]], "total_site_moment_bohr_magnetons": 0.0, "start_made_by": "the ideal lattice", "start_angstrom": {"symbols": ["Ni", "Au", "Au", "Au", "Au", "Au", "Au", "Au", "Au", "Au", "Au", "Au", "Au", "Au", "Au", "Au", "Au", "Au", "Au", "Au", "Au", "Au", "Au", "Au"], "cell": [[5.802518, 0.0, -0.0], [2.901259, 5.025128, -0.0], [0.0, -0.0, 14.213209]], "positions": [[0.0, 0.0, 0.0], [1.45063, 2.512564, -0.0], [2.901259, 0.0, -0.0], [4.351889, 2.512564, -0.0], [1.45063, 0.837521, 2.368868], [2.901259, 3.350085, 2.368868], [4.351889, 0.837521, 2.368868], [5.802518, 3.350085, 2.368868], [2.901259, 1.675043, 4.737736], [4.351889, 4.187607, 4.737736], [5.802518, 1.675043, 4.737736], [7.253148, 4.187607, 4.737736], [4.351889, 2.512564, 7.106604], [2.901259, -0.0, 7.106604], [1.45063, 2.512564, 7.106604], [-0.0, -0.0, 7.106604], [5.802518, 3.350085, 9.475473], [4.351889, 0.837521, 9.475473], [2.901259, 3.350085, 9.475473], [1.45063, 0.837521, 9.475473], [7.253148, 4.187607, 11.844341], [5.802518, 1.675043, 11.844341], [4.351889, 4.187607, 11.844341], [2.901259, 1.675043, 11.844341]]}, "relaxed_by_dft_angstrom": {"symbols": ["Ni", "Au", "Au", "Au", "Au", "Au", "Au", "Au", "Au", "Au", "Au", "Au", "Au", "Au", "Au", "Au", "Au", "Au", "Au", "Au", "Au", "Au", "Au", "Au"], "cell": [[5.802518, 0.0, 0.0], [2.901259, 5.025128, 0.0], [0.0, 0.0, 14.213209]], "positions": [[0.0, 0.0, -0.0], [1.45063, 2.512564, -0.0], [2.901259, 0.0, -0.0], [4.351889, 2.512564, -0.0], [1.425465, 0.822992, 2.279951], [2.901259, 3.379143, 2.279951], [4.377054, 0.822992, 2.279951], [5.802518, 3.350085, 2.373095], [2.901259, 1.675043, 4.675698], [4.346672, 4.190619, 4.713991], [5.802518, 1.669019, 4.713991], [7.258365, 4.190619, 4.713991], [4.351889, 2.512564, 7.106604], [2.901259, 0.0, 7.106604], [1.45063, 2.512564, 7.106604], [0.0, 0.0, 7.106604], [5.802518, 3.350085, 9.537511], [4.357106, 0.834509, 9.499218], [2.901259, 3.356109, 9.499218], [1.445413, 0.834509, 9.499218], [7.278313, 4.202136, 11.933258], [5.802518, 1.645985, 11.933258], [4.326724, 4.202136, 11.933258], [2.901259, 1.675043, 11.840114]]}}, {"cell": "close-packed stack, one Ni in layer 1 from a fault", "k_mesh": [15, 15, 5], "energy_eV": -308605.23631515517, "stress_GPa": [[0.0615, -0.001, -0.0134], [-0.001, 0.0604, 0.0077], [-0.0134, 0.0077, -0.5342]], "total_site_moment_bohr_magnetons": 0.0, "start_made_by": "the ideal lattice", "start_angstrom": {"symbols": ["Ni", "Au", "Au", "Au", "Au", "Au", "Au", "Au", "Au", "Au", "Au", "Au", "Au", "Au", "Au", "Au", "Au", "Au", "Au", "Au", "Au", "Au", "Au", "Au"], "cell": [[5.802518, 0.0, -0.0], [2.901259, 5.025128, -0.0], [-1.45063, 0.837521, 14.213209]], "positions": [[0.0, 0.0, 0.0], [1.45063, 2.512564, -0.0], [2.901259, 0.0, -0.0], [4.351889, 2.512564, -0.0], [1.45063, 0.837521, 2.368868], [2.901259, 3.350085, 2.368868], [4.351889, 0.837521, 2.368868], [5.802518, 3.350085, 2.368868], [2.901259, 1.675043, 4.737736], [4.351889, 4.187607, 4.737736], [5.802518, 1.675043, 4.737736], [7.253148, 4.187607, 4.737736], [4.351889, 2.512564, 7.106604], [5.802518, 5.025128, 7.106604], [1.45063, 2.512564, 7.106604], [2.901259, 5.025128, 7.106604], [5.802518, 3.350085, 9.475473], [4.351889, 0.837521, 9.475473], [2.901259, 3.350085, 9.475473], [1.45063, 0.837521, 9.475473], [1.45063, 4.187607, 11.844341], [0.0, 1.675043, 11.844341], [4.351889, 4.187607, 11.844341], [2.901259, 1.675043, 11.844341]]}, "relaxed_by_dft_angstrom": {"symbols": ["Ni", "Au", "Au", "Au", "Au", "Au", "Au", "Au", "Au", "Au", "Au", "Au", "Au", "Au", "Au", "Au", "Au", "Au", "Au", "Au", "Au", "Au", "Au", "Au"], "cell": [[5.802518, 0.0, 0.0], [2.901259, 5.025128, 0.0], [-1.45063, 0.837521, 14.213209]], "positions": [[0.000181, -0.000104, 0.020644], [1.440686, 2.518305, 0.008438], [2.901107, -0.01116, 0.00736], [4.361478, 2.518276, 0.00736], [1.426479, 0.822857, 2.295928], [2.901884, 3.378333, 2.295928], [4.377102, 0.822964, 2.294368], [5.80221, 3.350264, 2.384126], [2.901772, 1.674747, 4.678948], [4.347507, 4.190136, 4.721994], [5.802652, 1.669176, 4.718354], [7.258295, 4.190424, 4.718354], [4.349736, 2.510396, 7.100975], [5.80332, 5.028076, 7.100975], [1.453097, 2.511139, 7.09745], [2.900783, 5.025403, 7.106444], [5.81012, 3.345696, 9.491807], [4.35176, 0.837595, 9.496809], [2.893333, 3.345712, 9.492881], [1.450454, 0.846572, 9.492881], [1.449733, 4.216091, 11.923487], [-0.025117, 1.661577, 11.923487], [4.351921, 4.187588, 11.831481], [2.924765, 1.661471, 11.921607]]}}, {"cell": "close-packed stack, one Ni in layer 2 from a fault", "k_mesh": [15, 15, 5], "energy_eV": -308605.2924075985, "stress_GPa": [[0.042, -0.0028, -0.0212], [-0.0028, 0.0387, 0.0122], [-0.0212, 0.0122, -0.4209]], "total_site_moment_bohr_magnetons": 0.0, "start_made_by": "the ideal lattice", "start_angstrom": {"symbols": ["Au", "Au", "Au", "Au", "Ni", "Au", "Au", "Au", "Au", "Au", "Au", "Au", "Au", "Au", "Au", "Au", "Au", "Au", "Au", "Au", "Au", "Au", "Au", "Au"], "cell": [[5.802518, 0.0, -0.0], [2.901259, 5.025128, -0.0], [-1.45063, 0.837521, 14.213209]], "positions": [[0.0, 0.0, 0.0], [1.45063, 2.512564, -0.0], [2.901259, 0.0, -0.0], [4.351889, 2.512564, -0.0], [1.45063, 0.837521, 2.368868], [2.901259, 3.350085, 2.368868], [4.351889, 0.837521, 2.368868], [5.802518, 3.350085, 2.368868], [2.901259, 1.675043, 4.737736], [4.351889, 4.187607, 4.737736], [5.802518, 1.675043, 4.737736], [7.253148, 4.187607, 4.737736], [4.351889, 2.512564, 7.106604], [5.802518, 5.025128, 7.106604], [1.45063, 2.512564, 7.106604], [2.901259, 5.025128, 7.106604], [5.802518, 3.350085, 9.475473], [4.351889, 0.837521, 9.475473], [2.901259, 3.350085, 9.475473], [1.45063, 0.837521, 9.475473], [1.45063, 4.187607, 11.844341], [0.0, 1.675043, 11.844341], [4.351889, 4.187607, 11.844341], [2.901259, 1.675043, 11.844341]]}, "relaxed_by_dft_angstrom": {"symbols": ["Au", "Au", "Au", "Au", "Ni", "Au", "Au", "Au", "Au", "Au", "Au", "Au", "Au", "Au", "Au", "Au", "Au", "Au", "Au", "Au", "Au", "Au", "Au", "Au"], "cell": [[5.802518, 0.0, 0.0], [2.901259, 5.025128, 0.0], [-1.45063, 0.837521, 14.213209]], "positions": [[0.023718, 0.015573, 0.096032], [1.449002, 2.484238, 0.096032], [2.874205, 0.01562, 0.097378], [4.350757, 2.513218, 0.00276], [1.450606, 0.837535, 2.390377], [2.900246, 3.350671, 2.379527], [4.351175, 0.837438, 2.380229], [5.802234, 3.350745, 2.380229], [2.876082, 1.660628, 4.654531], [4.351784, 4.216618, 4.654531], [5.827775, 1.660461, 4.653614], [7.25273, 4.187848, 4.745494], [4.351999, 2.512501, 7.040488], [5.797499, 5.028026, 7.080835], [1.451375, 2.506292, 7.078924], [2.907064, 5.027619, 7.078924], [5.800815, 3.346752, 9.460645], [4.353924, 0.840663, 9.460645], [2.904265, 3.34835, 9.464668], [1.450011, 0.837878, 9.46733], [1.443996, 4.191436, 11.863444], [0.001161, 1.674372, 11.873022], [4.360539, 4.191404, 11.866215], [2.902296, 1.665652, 11.866215]]}}, {"cell": "close-packed stack, one Ni in layer 3 from a fault", "k_mesh": [15, 15, 5], "energy_eV": -308605.3162709726, "stress_GPa": [[0.0342, -0.0043, -0.0214], [-0.0043, 0.0293, 0.0123], [-0.0214, 0.0123, -0.3303]], "total_site_moment_bohr_magnetons": 0.0, "start_made_by": "the ideal lattice", "start_angstrom": {"symbols": ["Au", "Au", "Au", "Au", "Au", "Au", "Au", "Au", "Ni", "Au", "Au", "Au", "Au", "Au", "Au", "Au", "Au", "Au", "Au", "Au", "Au", "Au", "Au", "Au"], "cell": [[5.802518, 0.0, -0.0], [2.901259, 5.025128, -0.0], [-1.45063, 0.837521, 14.213209]], "positions": [[0.0, 0.0, 0.0], [1.45063, 2.512564, -0.0], [2.901259, 0.0, -0.0], [4.351889, 2.512564, -0.0], [1.45063, 0.837521, 2.368868], [2.901259, 3.350085, 2.368868], [4.351889, 0.837521, 2.368868], [5.802518, 3.350085, 2.368868], [2.901259, 1.675043, 4.737736], [4.351889, 4.187607, 4.737736], [5.802518, 1.675043, 4.737736], [7.253148, 4.187607, 4.737736], [4.351889, 2.512564, 7.106604], [5.802518, 5.025128, 7.106604], [1.45063, 2.512564, 7.106604], [2.901259, 5.025128, 7.106604], [5.802518, 3.350085, 9.475473], [4.351889, 0.837521, 9.475473], [2.901259, 3.350085, 9.475473], [1.45063, 0.837521, 9.475473], [1.45063, 4.187607, 11.844341], [0.0, 1.675043, 11.844341], [4.351889, 4.187607, 11.844341], [2.901259, 1.675043, 11.844341]]}, "relaxed_by_dft_angstrom": {"symbols": ["Au", "Au", "Au", "Au", "Au", "Au", "Au", "Au", "Ni", "Au", "Au", "Au", "Au", "Au", "Au", "Au", "Au", "Au", "Au", "Au", "Au", "Au", "Au", "Au"], "cell": [[5.802518, 0.0, 0.0], [2.901259, 5.025128, 0.0], [-1.45063, 0.837521, 14.213209]], "positions": [[-0.001029, 0.000594, 0.071991], [1.453794, 2.510737, 0.028136], [2.899651, 0.005552, 0.030133], [4.346276, 2.511181, 0.030133], [1.475668, 0.852875, 2.466305], [2.900482, 3.320726, 2.466305], [4.325051, 0.853016, 2.467222], [5.80214, 3.350304, 2.37608], [2.90074, 1.675343, 4.740484], [4.351542, 4.187807, 4.741602], [5.802361, 1.675229, 4.741324], [7.252908, 4.18765, 4.741324], [4.326606, 2.497318, 7.016173], [5.80308, 5.054647, 7.016173], [1.476651, 2.49754, 7.015787], [2.90066, 5.025474, 7.106553], [5.803365, 3.349596, 9.402058], [4.347432, 0.840094, 9.446007], [2.901706, 3.343262, 9.440692], [1.456762, 0.840546, 9.440692], [1.449999, 4.18723, 11.837059], [1.1e-05, 1.675777, 11.837059], [4.355399, 4.18558, 11.829324], [2.904004, 1.673458, 11.843473]]}}], "run_times": ["r²SCAN equation of state in the DFT code (1 atoms): 14 s on 16 vCPUs (Intel Xeon).", "vibrations with the learned potential PET-OMat (108 atoms): 68 s on 16 vCPUs (Intel Xeon).", "search for sites, and vibrations, with the learned potential PET-OMat (108 atoms): 106 s on 16 vCPUs (AMD EPYC).", "r²SCAN relaxation, 4 runs (24 to 108 atoms): 36 to 369 s each on 16 vCPUs (AMD EPYC, Intel Xeon).", "r²SCAN relaxation, 4 runs (24 atoms): 57 to 1,084 s each on 60 vCPUs (AMD EPYC).", "search for states of lower symmetry with the learned potential PET-OMat (24 atoms): 18 s on 16 vCPUs (AMD EPYC)."]}